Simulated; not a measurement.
{"formula": "PbS", "space_group": "Fm-3m", "property": "the optical frequencies, with the atoms that move in each", "method": {"name": "lattice dynamics at Γ, starting from the crystal as relaxed in B3LYP", "program": "our DFT code", "run_in": "B3LYP", "as_run": ["Our DFT code calculated the vibrations at Γ by perturbation theory in B3LYP, for the relaxed crystal."], "by_quantity": ["highest phonon at Γ without LO–TO splitting: B3LYP; negative for an imaginary frequency, so the structure is unstable in this method"], "in_general": "The harmonic frequencies at the zone centre of the primitive cell are calculated in the ground state's own method and magnetic order, for a metal or an insulator. They leave out the longitudinal shift, anharmonicity and the rest of the zone, so they can't show that a crystal is stable. Against 15 or more crystals' measurements, r²SCAN's and HSE06's highest frequency was typically 2 or 3% off, more if soft. Our DFT code gives the force constants, or VASP the forces on displaced atoms, from which our own scripts take them. The scripts impose the crystal's symmetry and the acoustic sum rule, and find the modes.", "caveats": ["An imaginary frequency means that in B3LYP the crystal would distort along that vibration."]}, "notes": ["Our DFT code calculated the vibrations at Γ by perturbation theory in B3LYP, for the relaxed crystal."], "caution": "Some of these results are doubtful; see the notes after them.", "structure": {"cell": {"a": 6.076}, "sites": [["Pb", "4a", 0, 0, 0], ["S", "4b", 0.5, 0.5, 0.5]], "relaxed_in": "B3LYP", "starting_structure": "a measured one from the Crystallography Open Database"}, "values": {"lowest_optical_vibration_at_Γ_in_cm⁻¹": -55, "highest_vibration_at_Γ_without_the_longitudinal_shift_in_cm⁻¹": -55}, "notes_on_the_results": {"notes": ["Optical vibrations at Γ in cm⁻¹: 55i (×3). Its kinetic energy is 87% S and 13% Pb. In a polar crystal these are the transverse frequencies.", "An imaginary frequency means that in B3LYP the crystal would distort along that vibration. Moving the atoms along the vibration at 55i cm⁻¹ would lower the space group to I4mm, R3m or Imm2, or further, depending on how its components are combined.", "With an imaginary vibration, no element's frequency in step with its copies is given, nor the root mean square of all."]}, "run_times": {"this_calculation": ["Our DFT code, B3LYP DFPT Γ-point phonons with their ground state (2 atoms, 7×7×7 k-mesh): 27 s on 16 vCPUs (Intel Xeon)."]}}